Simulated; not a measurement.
{"formula": "Cu3AsSe4", "space_group": "I-42m", "property": "relaxed structure and formation energy", "method": {"name": "r²SCAN", "program": "dft", "known_error": "On compounds other than oxides and halides in our tests, it missed measured formation enthalpies by 0.06 eV per atom and volumes by 1.6% on average. Its competing phases and elements may have used any of our builds. Put on one zero, their energies agreed within 0.13 meV per atom in nine of ten, but about one magnetic run in fifty ended in another state."}, "notes": ["A learned potential took the relaxation's first steps, and DFT finished it. No distortion of lower symmetry was looked for, except any that an order of spins or orbitals brings, so the crystal may be unstable against one.", "The hull is built from a list of measured and predicted phases of these elements, in the same method. Most of those were relaxed by a learned potential and then loosely by DFT, which in a few left the potential's cell as it was.", "In our tests the cohesive energies of 22 transition metals missed by 0.4 eV per atom on average, and a compound carries its elements' errors in proportion.", "The states at the Fermi level are averaged over about 0.1 eV.", "A label such as Cu1 counts that element's sites, in the structure's order.", "The formation energy is relative to fcc Cu, black As (not its usual form) and trigonal Se.", "r²SCAN puts Cu's and Ag's filled d levels too high, so such a compound's gap is typically 0.6 to 1.1 eV too narrow, and can close."], "structure": {"cell": {"a": 5.566, "c": 11.049}, "sites": [["Cu", "2a", 0, 0, 0], ["Cu", "4d", 0, 0.5, 0.25], ["As", "2b", 0, 0, 0.5], ["Se", "8i", 0.2462, 0.2462, 0.1289]], "relaxed_in": "r²SCAN", "before_relaxation": {"source": "a calculated one from the Materials Project", "space_group": "I-42m", "cell": {"a": 5.559, "c": 11.05}, "sites": [["Cu", "2a", 0, 0, 0], ["Cu", "4d", 0, 0.5, 0.25], ["As", "2b", 0, 0, 0.5], ["Se", "8i", 0.2462, 0.2462, 0.1288]]}}, "values": {"formation_energy_eV_per_atom": -0.194, "energy_above_hull_meV_per_atom": 0, "cohesive_energy_eV_per_atom": 3.28, "band_gap_eV": 0.0, "states_at_fermi_level_per_eV_per_atom": 0.24, "unenhanced_sommerfeld_coefficient_mJ_per_K2_per_mol_of_atoms": 0.56, "density_g_per_cm3": 5.64, "volume_Å3_per_atom": 21.39, "magnetic_order": "none", "dimensions_of_bonding": 3, "is_polar": false, "nearest_neighbours_Å": {"Cu–Se": 2.38, "As–Se": 2.45}, "neighbours": {"Cu1": "4 Se at 2.40 Å [CuSe₄ tetrahedron]", "Cu2": "4 Se at 2.38 Å [CuSe₄ tetrahedron]", "As": "4 Se at 2.45 Å [AsSe₄ tetrahedron]", "Se": "3 Cu (2 at 2.38 and 1 at 2.40 Å) and 1 As at 2.45 Å"}, "shortest_distances_of_other_pairs_Å": {"Cu–Cu": 3.92}, "lowest_mixture_of_other_formulas": [{"formula": "CuSe", "space_group": "P-3m1", "share_of_atoms": 0.667, "formation_energy_eV_per_atom": -0.203, "structure_is_from": "our own calculations"}, {"formula": "As2Se3", "space_group": "P2_1/c", "share_of_atoms": 0.208, "formation_energy_eV_per_atom": -0.141, "structure_is_from": "the Materials Project"}, {"formula": "CuAsSe", "space_group": "Pnma", "share_of_atoms": 0.125, "formation_energy_eV_per_atom": -0.172, "structure_is_from": "the Materials Project"}], "energy_above_that_mixture_meV_per_atom": -7}, "measured": ["The measured enthalpy of formation is −0.19 eV per atom, at 298 K, by electromotive force measurements, taken here to be of the form with space group I-42m (quoted by Babanly et al., Condensed Matter and Interphases, 2024).", "A measured enthalpy of formation is usually for about 298 K, and from the elements in their standard states. It includes zero-point motion and the heat that the compound and its elements take up from 0 K, which a calculated formation energy leaves out.", "Measured: band gap 0.88 eV (298 K).", "Measured: density 5.61 g/cm³.", "Measured: formation enthalpy -146.3 kJ/mol (powder, 298 K, EMF).", "Measured: formation enthalpy -157.2 kJ/mol (298 K, EMF)."], "notes_on_the_results": {"notes": ["Through its 4 Se, each Cu shares corners with 8 Cu (Cu–Se–Cu 110 to 112°) and 4 As. Through its 4 Se, As shares corners with 12 Cu.", "The CuAsSe in the mixture lies 3 meV per atom below a measured form, which is in space group Pbcn (COD 1528199).", "Learned potentials relaxed some other structures of this formula and put them higher, and DFT didn't calculate them, so one may still be lower. The nearest is in space group Pmn2_1, and is estimated to lie about 10 meV per atom higher.", "The relaxed crystal is itself among the listed phases, one from the Materials Project, and the Materials Project or the COD lists a sample in its space group.", "No lower state came from starting with parallel spins.", "It has no gap, as the valence and conduction bands overlap, by at least 0.51 eV."]}, "run_times": {"relaxation_and_ground_state": ["r²SCAN single point, 5 runs (8 atoms): from 17 s to 47 s (both of those: 200 k-points, spin-polarised, light settings) on 4 vCPUs, summing to 2.1 min.", "r²SCAN relaxation (8 atoms, 245 k-points, 3 steps): 28 s on 4 vCPUs (Intel Xeon Platinum 8488C).", "r²SCAN single point with band energies, 4 runs (8 atoms, 245 k-points): from 11 s (bands at 12 k-points) to 47 s (bands at 392 k-points) on 4 vCPUs, summing to 99 s.", "Together these used 17 vCPU-minutes."]}}